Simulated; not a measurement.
{"formula": "C16H12N4O2S", "space_group": "P-1", "property": "electric field gradients and quadrupole couplings", "method": {"name": "r²SCAN+rVV10", "program": "dft", "known_error": "In our tests on 74 crystals, 83 quadrupole couplings of various elements lay typically 10% from the measured ones, and within 25% four times in five, though small ones can be far off."}, "notes": ["The gradients are for atoms at rest. Vzz is the tensor's principal value of largest size. A coupling is the size of eQVzz/h, for the isotope's tabulated quadrupole moment Q (Stone, IAEA, INDC(NDS)-0833, 2021). A site's number counts its element's sites in the structure's order.", "Our tests had no ²H, and no ¹⁴N in a molecule. Where water or a CH₃, NH₃ or NH₄ group turns, a measured coupling is an average, and can be far smaller."], "caution": "Some of these results are doubtful; see the notes after them.", "values": {"sites": {"C1": {"Vzz_1e21_V_per_m2": 3.02, "asymmetry": 0.26}, "C2": {"Vzz_1e21_V_per_m2": 1.79, "asymmetry": 0.52}, "C3": {"Vzz_1e21_V_per_m2": 3.1, "asymmetry": 0.22}, "C4": {"Vzz_1e21_V_per_m2": -1.35, "asymmetry": 0.71}, "C5": {"Vzz_1e21_V_per_m2": 1.95, "asymmetry": 0.49}, "C6": {"Vzz_1e21_V_per_m2": -2.65, "asymmetry": 0.92}, "C7": {"Vzz_1e21_V_per_m2": -2.68, "asymmetry": 0.46}, "C8": {"Vzz_1e21_V_per_m2": 3.26, "asymmetry": 0.22}, "C9": {"Vzz_1e21_V_per_m2": -1.8, "asymmetry": 0.3}, "C10": {"Vzz_1e21_V_per_m2": 3.34, "asymmetry": 0.24}, "C11": {"Vzz_1e21_V_per_m2": 2.25, "asymmetry": 0.57}, "C12": {"Vzz_1e21_V_per_m2": 2.22, "asymmetry": 0.2}, "C13": {"Vzz_1e21_V_per_m2": -1.77, "asymmetry": 0.87}, "C14": {"Vzz_1e21_V_per_m2": 3.58, "asymmetry": 0.23}, "C15": {"Vzz_1e21_V_per_m2": 1.77, "asymmetry": 0.98}, "C16": {"Vzz_1e21_V_per_m2": 2.51, "asymmetry": 0.66}, "H1": {"Vzz_1e21_V_per_m2": 2.87, "asymmetry": 0.06, "isotope": "2H", "quadrupole_coupling_size_MHz": 0.199, "highest_NQR_line_MHz": 0.152}, "H2": {"Vzz_1e21_V_per_m2": 2.93, "asymmetry": 0.09, "isotope": "2H", "quadrupole_coupling_size_MHz": 0.203, "highest_NQR_line_MHz": 0.157}, "H3": {"Vzz_1e21_V_per_m2": 2.64, "asymmetry": 0.07, "isotope": "2H", "quadrupole_coupling_size_MHz": 0.182, "highest_NQR_line_MHz": 0.14}, "H4": {"Vzz_1e21_V_per_m2": 2.88, "asymmetry": 0.06, "isotope": "2H", "quadrupole_coupling_size_MHz": 0.199, "highest_NQR_line_MHz": 0.152}, "H5": {"Vzz_1e21_V_per_m2": 2.7, "asymmetry": 0.08, "isotope": "2H", "quadrupole_coupling_size_MHz": 0.187, "highest_NQR_line_MHz": 0.144}, "H6": {"Vzz_1e21_V_per_m2": 2.86, "asymmetry": 0.09, "isotope": "2H", "quadrupole_coupling_size_MHz": 0.198, "highest_NQR_line_MHz": 0.153}, "H7": {"Vzz_1e21_V_per_m2": 2.71, "asymmetry": 0.06, "isotope": "2H", "quadrupole_coupling_size_MHz": 0.187, "highest_NQR_line_MHz": 0.143}, "H8": {"Vzz_1e21_V_per_m2": 2.71, "asymmetry": 0.1, "isotope": "2H", "quadrupole_coupling_size_MHz": 0.187, "highest_NQR_line_MHz": 0.145}, "H9": {"Vzz_1e21_V_per_m2": 2.89, "asymmetry": 0.07, "isotope": "2H", "quadrupole_coupling_size_MHz": 0.199, "highest_NQR_line_MHz": 0.153}, "H10": {"Vzz_1e21_V_per_m2": 2.69, "asymmetry": 0.09, "isotope": "2H", "quadrupole_coupling_size_MHz": 0.186, "highest_NQR_line_MHz": 0.143}, "H11": {"Vzz_1e21_V_per_m2": 2.71, "asymmetry": 0.07, "isotope": "2H", "quadrupole_coupling_size_MHz": 0.188, "highest_NQR_line_MHz": 0.144}, "H12": {"Vzz_1e21_V_per_m2": 2.84, "asymmetry": 0.04, "isotope": "2H", "quadrupole_coupling_size_MHz": 0.196, "highest_NQR_line_MHz": 0.149}, "O1": {"Vzz_1e21_V_per_m2": -22.3, "asymmetry": 0.69, "isotope": "17O", "quadrupole_coupling_size_MHz": 13.8, "highest_NQR_line_MHz": 3.85}, "O2": {"Vzz_1e21_V_per_m2": -20.9, "asymmetry": 0.88, "isotope": "17O", "quadrupole_coupling_size_MHz": 13.0, "highest_NQR_line_MHz": 3.5}, "N1": {"Vzz_1e21_V_per_m2": -9.04, "asymmetry": 0.03, "Vzz_axis": "at 86° to its shortest bond (to C)", "isotope": "14N", "quadrupole_coupling_size_MHz": 4.47, "highest_NQR_line_MHz": 3.39}, "N2": {"Vzz_1e21_V_per_m2": -7.69, "asymmetry": 0.07, "Vzz_axis": "at 46° to its shortest bond (to C)", "isotope": "14N", "quadrupole_coupling_size_MHz": 3.8, "highest_NQR_line_MHz": 2.91}, "N3": {"Vzz_1e21_V_per_m2": -7.73, "asymmetry": 0.24, "Vzz_axis": "at 45° to its shortest bond (to C)", "isotope": "14N", "quadrupole_coupling_size_MHz": 3.82, "highest_NQR_line_MHz": 3.1}, "N4": {"Vzz_1e21_V_per_m2": -1.8, "asymmetry": 0.74, "Vzz_axis": "at 59° to its shortest bond (to O)", "isotope": "14N", "quadrupole_coupling_size_MHz": 0.89, "highest_NQR_line_MHz": 0.832}, "S": {"Vzz_1e21_V_per_m2": 20.1, "asymmetry": 0.03, "isotope": "33S", "quadrupole_coupling_size_MHz": 33.8, "highest_NQR_line_MHz": 16.9}}}, "structure": {"cell": {"a": 6.987, "b": 8.205, "c": 12.666, "alpha": 81.79, "beta": 76.62, "gamma": 84.22}, "sites": [["C", "2i", 0.0303, 0.0646, 0.1463], ["C", "2i", 0.044, 0.8689, 0.3431], ["C", "2i", 0.0358, 0.9711, 0.6561], ["C", "2i", 0.0477, 0.869, 0.7543], ["C", "2i", 0.1112, 0.9053, 0.1445], ["C", "2i", 0.1175, 0.801, 0.2433], ["C", "2i", 0.1338, 0.7082, 0.756], ["C", "2i", 0.1827, 0.5329, 0.3439], ["C", "2i", 0.2081, 0.567, 0.7635], ["C", "2i", 0.2495, 0.5703, 0.1396], ["C", "2i", 0.2825, 0.4036, 0.7747], ["C", "2i", 0.2912, 0.3147, 0.8767], ["C", "2i", 0.3512, 0.3156, 0.6817], ["C", "2i", 0.3616, 0.1498, 0.8873], ["C", "2i", 0.4298, 0.1463, 0.6917], ["C", "2i", 0.4313, 0.064, 0.798], ["H", "2i", 0.0233, 0.1419, 0.0702], ["H", "2i", 0.0477, 0.7935, 0.4201], ["H", "2i", 0.0301, 0.5178, 0.3888], ["H", "2i", 0.0945, 0.923, 0.5787], ["H", "2i", 0.1226, 0.5674, 0.1028], ["H", "2i", 0.1705, 0.8595, 0.0666], ["H", "2i", 0.2618, 0.5805, 0.3968], ["H", "2i", 0.2521, 0.413, 0.3247], ["H", "2i", 0.2438, 0.3767, 0.9494], ["H", "2i", 0.3118, 0.4448, 0.1557], ["H", "2i", 0.3603, 0.6409, 0.081], ["H", "2i", 0.3661, 0.0866, 0.9677], ["O", "2i", 0.4097, 0.1734, 0.2635], ["O", "2i", 0.4676, 0.8229, 0.9107], ["N", "2i", 0.1905, 0.6417, 0.242], ["N", "2i", 0.3486, 0.3781, 0.5786], ["N", "2i", 0.485, 0.0866, 0.5955], ["N", "2i", 0.4994, 0.1053, 0.1843], ["S", "2i", 0.4374, 0.2334, 0.5035]], "relaxed_in": "r²SCAN+rVV10", "starting_structure": "a measured one from the Crystallography Open Database"}, "ground_state": {"method": "r²SCAN+rVV10", "program": "dft", "energy_above_hull_meV_per_atom": 375, "magnetic_order": "none"}, "notes_on_the_results": {"notes": ["By Löwdin's projections, N1's p orbital along the axis of Vzz holds 1.57 electrons, and the two across it 1.17 each on average; N2's p orbital along the axis of Vzz holds 1.57 electrons, and the two across it 1.18 each on average; N3's p orbital along the axis of Vzz holds 1.56 electrons, and the two across it 1.19 each on average. These counts move charge from anions to cations, so they compare only between sites with like neighbours, and to about 0.03 electron. In our tests such counts followed large changes of a gradient, but not always those of about 10%.", "Where the asymmetry is near 1, Vzz's sign and axis say little.", "The remaining notes are on the crystal's structure and ground state.", "In our tests on crystals of molecules, so narrow a gap in r²SCAN+rVV10 was typically 25 to 40% narrower than HSE06's, which may itself be too narrow."]}, "run_times": {"this_property": ["r²SCAN+rVV10 single point with electric field gradients (70 atoms, 72 k-points): 44 s on 16 vCPUs (Intel Xeon).", "r²SCAN+rVV10 single point (70 atoms, 72 k-points): 88 s on 16 vCPUs (Intel Xeon).", "Together these used 35 vCPU-minutes."]}}